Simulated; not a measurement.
{"formula": "HfMo2O8", "space_group": "P-31c", "property": "point defect", "of": {"defect": "F on O's site", "site": ["O", "12i", 0.0514, 0.3643, 0.8001]}, "method": {"name": "HSE06 supercell at one k-point, with the atoms held where r²SCAN+rVV10 left them after a search in PBEsol, and corrected for its size", "program": "VASP 6.6.1, with our DFT code for the band gap and the permittivities, and pydefect 0.10.1 for the correction", "known_error": "Twenty donors' levels were 0.13 eV from measured ones on average, but the eight deeper than 0.1 eV were 0.3 off and the worst 1.2."}, "notes": ["Charges from +1 to −3 were calculated, in a supercell of 66 atoms whose images lie 10.1 Å apart. There, at one mean-value k-point, away from Γ, VASP relaxed 20 defect structures with PBEsol, and then, with r²SCAN+rVV10, the best at each charge that the defect held. A relaxation stops, often at its first step in the second functional, once it is predicted to gain under 4 meV more in the first or 8 meV in the second, and that gain is counted. One that runs out of steps may have up to 50 meV left. The size correction (after Kumagai and Oba) uses a static permittivity of 7.2 to 13.3 by axis. Of three sites it is on the one that is lowest at a charge of +1, by 0.15 and 0.28 eV in PBEsol. Its other charges were started only there, and on another site its levels may differ. Of the four sites that O has, only three were calculated.", "Each charge's spin was chosen at a k-point that splits degenerate levels, and in PBEsol unless another came close there, so a higher one may be the true one. Only the nearest neighbours are listed, so longer bonds may be left out.", "In such a compound of Mo, HSE06's gap may be too wide as well as too narrow, and the levels' depths err with it.", "The remaining notes are on the crystal's structure and ground state.", "A real form can lie above another if it is made at high pressure or temperature. DFT can also misrank two forms, as r²SCAN puts rutile above anatase, and hcp Co above bcc.", "In a wide-gap oxide of Ti, V, Nb, Ta, Mo or W, the gap in r²SCAN+rVV10 is typically 0 to 15% below the measured edge of absorption, by our tests."], "caution": "Some of these results are doubtful; see the notes after them.", "structure": {"cell": {"a": 10.069, "c": 11.401}, "sites": [["Hf", "2b", 0, 0, 0], ["Hf", "4f", "1/3", "2/3", 0.0296], ["Mo", "12i", 0.0166, 0.3429, 0.6529], ["O", "12i", 0.0052, 0.1693, 0.1047], ["O", "12i", 0.0514, 0.3643, 0.8001], ["O", "12i", 0.1634, 0.4966, 0.1307], ["O", "12i", 0.1618, 0.5008, 0.5721]], "relaxed_in": "r²SCAN+rVV10", "starting_structure": "a calculated one from the Materials Project"}, "values": {"host_band_gap_eV": 4.67, "stable_charges": null, "transition_levels": [{"charges": "+1/0", "above_valence_band_eV": 3.71, "below_conduction_band_eV": 0.95}, {"charges": "0/-1", "above_valence_band_eV": null, "below_conduction_band_eV": null}]}, "ground_state": {"method": "r²SCAN+rVV10", "program": "our DFT code", "energy_above_hull_meV_per_atom": 22, "magnetic_order": "none"}, "notes_on_the_results": {"notes": ["VASP then ran HSE06 on four of the defect's structures and on the perfect cell, with the atoms held. Those are the states that were stable in r²SCAN or might become so, and the hybrid hasn't tested any other charge. The valence-band top is the perfect cell's highest level, moved by r²SCAN's step from its k-point to the true top, and the gap of 4.7 eV is HSE06's by our DFT code. These values leave out spin–orbit coupling, which narrows the ground state's gap by 0.07 eV.", "The study in r²SCAN has these doubts. A charge more negative than −1 would be unusual for this defect, and isn't counted. Its last electrons may be trapped on the host's atoms beside it. At a charge of −1, but for the move of the conduction-band bottom to HSE06's, electrons are bound hardly more deeply than in the perfect crystal, if at all, and may lie on the host. So that charge isn't counted. Whether a charge more negative than 0 is stable isn't known, since that turns on an energy that this method can't give. The hybrid ran only on its structures, so a level beside a charge of −1 and −2 isn't settled here either.", "As the Fermi level rises through the gap, the defect's charge seems to go from +1 to 0, then −1. (+1/0) lies 3.71 eV above the valence-band top and 0.95 eV below the conduction-band bottom. (0/−1) isn't settled, and came out 4.54 eV above the valence-band top and 0.12 eV below the conduction-band bottom.", "Counting from the valence-band top, the study from r²SCAN+rVV10's energies, in the same gap, has (+1/0) at 3.76 eV; (0/−1) at 4.29 eV; (−1/−2) at 4.49 eV. Not all of that study's levels are settled.", "At a charge of +1, it has 1 Mo at 1.88 Å, where O had 1 Mo at 1.71 Å, and lies 0.3 Å off the site. At a charge of 0, with one unpaired electron and 82% of the atoms' spin on one Mo, it has 1 Mo at 1.92 Å, where O had 1 Mo at 1.71 Å, and lies 0.3 Å off the site. At a charge of −1, with two unpaired electrons and 64% of the atoms' spin on one Mo, it has 1 Mo at 1.93 Å, where O had 1 Mo at 1.71 Å, and lies 0.4 Å off the site.", "At a charge of −1, HSE06 leaves a force of 1.1 eV/Å, net of any in the perfect cell, on an atom, so that state might gain up to some tenths of an eV by relaxing.", "The remaining notes are on the crystal's structure and ground state.", "The crystal lies 22 meV per atom above another structure of this formula, one from the Materials Project in space group C2/c."]}, "run_times": {"this_property": ["Our DFT code, r²SCAN single point (66 atoms, 12 k-points): 25 s on 4 vCPUs (AMD EPYC).", "Our DFT code, r²SCAN single point (66 atoms, 4×4×4 k-mesh): 26 s on 16 vCPUs (AMD EPYC).", "Our DFT code, r²SCAN single point with band energies, 3 runs (66 atoms): from 20 s (12 k-points, bands at 10 k-points) to 33 s (12 k-points, bands at 13 k-points) on 16 vCPUs (AMD EPYC), summing to 75 s.", "Our DFT code, HSE06 single point with band energies (66 atoms, 2×2×2 k-mesh, bands at 1 k-point): 5.0 min on 32 vCPUs (AMD EPYC).", "Our DFT code, r²SCAN DFPT Γ-point phonons, permittivity and Born charges with their ground state (66 atoms, 12 k-points, further k-points of its own for the field's response): 7.9 min on 16 vCPUs (AMD EPYC).", "pydefect, finite-size charge corrections, 26 runs: 2 to 4 s each on 4 vCPUs (AMD EPYC), summing to 70 s.", "Its runs, timed or not, include those on the perfect crystal, and the semilocal search for the defect's structures."]}}